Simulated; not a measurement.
{"conductor": "Mo (bcc)", "boundary": "Σ9 (114)[1-10] symmetric tilt boundary", "disorientation_deg": 38.9, "guest": "Ag", "series": ["The resistance that guests add to the Σ9 (114)[1-10] symmetric tilt boundary of Mo (bcc)", "The resistance that Ag adds to conductors' grain boundaries"], "method": "Landauer transmission at zero bias between two semi-infinite perfect crystals, from plane-wave PAW DFT in our DFT code, in r²SCAN, PBEsol and LAK (the meta-GGA of Lebeda, Aschebrock and Kümmel), all on one structure. The junction's potential comes from a slab of 66 atoms, with about 15 Å or more of each crystal, k-points that span 38 Å or more, a Gaussian smearing of 0.1 eV and no search for lower electronic states. Each crystal's potential comes from a bulk run of its own. The plane waves fade out smoothly around 450 eV in r²SCAN, 330 eV in PBEsol and 570 eV in LAK. The conductance per area, G, is averaged over the electrons' energies at 300 K, with the atoms at rest, and is summed over 1,238 inequivalent k-points in r²SCAN, which the program refined. With G₁ and G₂ the perfect crystals' ballistic conductances, the specific resistance is 1/G − (1/G₁ + 1/G₂)/2, a formula that takes the arriving electrons' directions to be randomised. 1 fΩ m² is 10⁻¹⁵ Ω m². Those sizes and methods are of the cell with 4.75 guests per nm². The clean boundary has the same cutoffs, in its own repeat.", "structure_found_by": "The clean boundary is flat, ordered and at 0 K. 4,079 trials on interatomic potentials, ranked by the learned potential PET-MAD, proposed its forms. r²SCAN relaxed the best in a periodic bicrystal, whose boundaries are about 14 Å apart, and this is the lowest that ended soundly, or the simplest that ties with it. It was then set between two perfect crystals at r²SCAN's lattice, which were held at the offset of that bicrystal's grains, and r²SCAN relaxed the 20 Å between them again, in a slab with about 7 Å or more of each. At 1.19 guests per nm², a learned potential proposed the guest's sites, r²SCAN relaxed 6 of them, and the lowest sound one was taken. Each denser cell starts from that site in a smaller repeat, with no new search, so it needn't be the lowest form at its coverage, and whether it would form wasn't calculated. Every cell was relaxed as a bicrystal with guests at one of its two boundaries, whose grains could part and slide, and then between perfect crystals as the clean one was. The guests are an ordered array, and not a random one. The dilute guest had no moment over 0.1 μB, so no cell has spin.", "tests": "On 15 ordered grain boundaries in 11 conductors, 25 Å of each crystal in the slab changed the resistance by at most 0.5%. Relaxing a region about 10 Å thicker around each of those boundaries changed its resistance by at most 2%. As a second code, SIESTA with TBtrans repeated 200 of our smaller ordered boundaries in PBEsol, on the same structures and by the same formula. Of those, 95 had a guest, and 183 were drawn at random. It gave no result on 2 more. Our DFT code's whole resistance differed from SIESTA's by a median 1.3%, and by at most 20%. In seven null tests, in which the guest was the host's own atom in a shaken supercell, the resistance came within 1.5% of the clean boundary's, and our margin for a real change is twice that. Without the refined run, what the guests add in the main method moved by a median 0.2% of the clean boundary's resistance, and by at most 3%, in 51 cells of 19 cases. A null test at copper's coherent twin was then 3.6% off, so without that run the margin is 7% at a boundary that reflects under a tenth.", "lab_check": "We found no usable measurement of what a known amount of an impurity adds to a boundary's resistance. On elemental metals' clean boundaries this method missed its lab check, as in earlier studies, since real polycrystals resisted up to several times as much.", "the_dilute_site": {"about": "In r²SCAN, PBEsol and RPBE, on r²SCAN's structures, scaled to each method's lattice, at a fixed length and at 0 K. A negative energy favours the boundary over the guest's lowest site in the bulk. In 20 tests, twice the area moved such an energy by about 0.04 eV on average (3 to 6% of the mean size), and by 0.2 eV at most. The lab check above isn't of these energies.", "sort": "in place of Mo", "distance_from_the_boundary's_plane_A": 0.07, "segregation_energy_eV": {"r²SCAN": -1.36, "PBEsol": -1.25, "RPBE": -1.33}}, "by_coverage": [{"guests_per_nm2": 1.19, "guests'_spacing_along_their_rows_and_between_those_A": [8.9, 9.4], "doubts": ["Some of these results are doubtful; see the notes after them."], "results": {"r²SCAN": {"specific_resistance_fOhm_m2": 0.924, "conductance_per_fOhm_m2": 0.5757, "perfect_crystal's_ballistic_conductance_per_fOhm_m2": 1.23, "percent_of_channels_reflected": 53.2, "program's_estimate_of_the_k_sum's_error_in_the_conductance_percent": 0.7}, "PBEsol": {"specific_resistance_fOhm_m2": 0.867, "conductance_per_fOhm_m2": 0.6044, "perfect_crystal's_ballistic_conductance_per_fOhm_m2": 1.27, "percent_of_channels_reflected": 52.4, "program's_estimate_of_the_k_sum's_error_in_the_conductance_percent": 0.7}, "LAK": {"specific_resistance_fOhm_m2": 0.995, "conductance_per_fOhm_m2": 0.5439, "perfect_crystal's_ballistic_conductance_per_fOhm_m2": 1.19, "percent_of_channels_reflected": 54.1, "program's_estimate_of_the_k_sum's_error_in_the_conductance_percent": 0.9}}, "clean_boundary's_specific_resistance_fOhm_m2": {"r²SCAN": 0.891, "PBEsol": 0.839, "LAK": 0.959}, "added_resistance_fOhm_m2": {"r²SCAN": 0.033, "PBEsol": 0.028, "LAK": 0.036}, "added_as_percent_of_the_clean": {"r²SCAN": 4, "PBEsol": 3, "LAK": 4}, "agreement": "All 3 methods with a value have it raise the resistance, by 3% to 4%.", "in_r²SCAN": {"guest's_neighbours_within_1.25_times_its_shortest_bonds_A": {"Mo": [2.78, 2.96, 3.0, 3.04, 3.04, 3.09, 3.09, 3.09, 3.09, 3.13, 3.21, 3.31, 3.31, 3.38, 3.38]}, "widening_over_the_clean_boundary_A": 0.04, "grains'_slide_from_the_start_A": 0.17, "largest_change_in_a_distance_under_3.5_A_from_the_start_A": 0.4, "guest's_Bader_charge_e": -0.34}, "notes_on_the_results": {"doubts": ["In r²SCAN and PBEsol and LAK this cell or the clean one lacks the second, refined self-consistent run, so their difference is less sure."]}}, {"guests_per_nm2": 2.37, "guests'_spacing_along_their_rows_and_between_those_A": [5.2, 8.1], "doubts": ["Some of these results are doubtful; see the notes after them."], "results": {"r²SCAN": {"specific_resistance_fOhm_m2": 0.937, "conductance_per_fOhm_m2": 0.5709, "perfect_crystal's_ballistic_conductance_per_fOhm_m2": 1.23, "percent_of_channels_reflected": 53.5, "program's_estimate_of_the_k_sum's_error_in_the_conductance_percent": 0.8}, "PBEsol": {"specific_resistance_fOhm_m2": 0.885, "conductance_per_fOhm_m2": 0.5971, "perfect_crystal's_ballistic_conductance_per_fOhm_m2": 1.27, "percent_of_channels_reflected": 52.9, "program's_estimate_of_the_k_sum's_error_in_the_conductance_percent": 0.8}, "LAK": {"specific_resistance_fOhm_m2": 1.0, "conductance_per_fOhm_m2": 0.542, "perfect_crystal's_ballistic_conductance_per_fOhm_m2": 1.18, "percent_of_channels_reflected": 54.2, "program's_estimate_of_the_k_sum's_error_in_the_conductance_percent": 0.8}}, "clean_boundary's_specific_resistance_fOhm_m2": {"r²SCAN": 0.891, "PBEsol": 0.839, "LAK": 0.959}, "added_resistance_fOhm_m2": {"r²SCAN": 0.046, "PBEsol": 0.046, "LAK": 0.042}, "added_as_percent_of_the_clean": {"r²SCAN": 5, "PBEsol": 5, "LAK": 4}, "agreement": "All 3 methods with a value have it raise the resistance, by 4% to 5%.", "in_r²SCAN": {"guest's_neighbours_within_1.25_times_its_shortest_bonds_A": {"Mo": [2.79, 2.99, 2.99, 3.01, 3.02, 3.08, 3.08, 3.13, 3.13, 3.18, 3.19, 3.31, 3.32, 3.35, 3.36]}, "widening_over_the_clean_boundary_A": 0.07, "grains'_slide_from_the_start_A": 0.12, "largest_change_in_a_distance_under_3.5_A_from_the_start_A": 0.29, "guest's_Bader_charge_e": -0.32}, "notes_on_the_results": {"doubts": ["In r²SCAN and PBEsol and LAK this cell or the clean one lacks the second, refined self-consistent run, so their difference is less sure."]}}, {"guests_per_nm2": 4.75, "guests'_spacing_along_their_rows_and_between_those_A": [4.5, 4.7], "doubts": ["Some of these results are doubtful; see the notes after them."], "results": {"r²SCAN": {"specific_resistance_fOhm_m2": 1.13, "conductance_per_fOhm_m2": 0.514, "perfect_crystal's_ballistic_conductance_per_fOhm_m2": 1.23, "percent_of_channels_reflected": 58.2, "program's_estimate_of_the_k_sum's_error_in_the_conductance_percent": 0.7}, "PBEsol": {"specific_resistance_fOhm_m2": 1.09, "conductance_per_fOhm_m2": 0.5328, "perfect_crystal's_ballistic_conductance_per_fOhm_m2": 1.27, "percent_of_channels_reflected": 58.0, "program's_estimate_of_the_k_sum's_error_in_the_conductance_percent": 0.8}, "LAK": {"specific_resistance_fOhm_m2": 1.19, "conductance_per_fOhm_m2": 0.4926, "perfect_crystal's_ballistic_conductance_per_fOhm_m2": 1.19, "percent_of_channels_reflected": 58.5, "program's_estimate_of_the_k_sum's_error_in_the_conductance_percent": 0.7}}, "clean_boundary's_specific_resistance_fOhm_m2": {"r²SCAN": 0.891, "PBEsol": 0.839, "LAK": 0.959}, "added_resistance_fOhm_m2": {"r²SCAN": 0.241, "PBEsol": 0.249, "LAK": 0.228}, "added_as_percent_of_the_clean": {"r²SCAN": 27, "PBEsol": 30, "LAK": 24}, "agreement": "All 3 methods with a value have it raise the resistance, by 24% to 30%.", "in_r²SCAN": {"guest's_neighbours_within_1.25_times_its_shortest_bonds_A": {"Mo": [2.76, 2.97, 2.97, 3.01, 3.01, 3.12, 3.12, 3.12, 3.12, 3.19, 3.2, 3.32, 3.32, 3.33, 3.33]}, "widening_over_the_clean_boundary_A": 0.11, "grains'_slide_from_the_start_A": 0.12, "largest_change_in_a_distance_under_3.5_A_from_the_start_A": 0.11, "guest's_Bader_charge_e": -0.32}, "notes_on_the_results": {"doubts": ["In r²SCAN and PBEsol and LAK this cell or the clean one lacks the second, refined self-consistent run, so their difference is less sure."]}}], "the_boundary": {"about": "In r²SCAN, for the clean boundary in the periodic bicrystal. A bond joins atoms within 3.8 Å. An atom is disturbed if its neighbours lie, as a root mean square, over a tenth of the shortest bond from their places in either grain.", "lattice_constants_A": [3.151, 3.151, 3.151], "energy_J_m2": 2.092, "excess_volume_A3_per_A2": 0.28, "repeat's_area_A2": 21.1, "the_boundary's_plane_is": "no mirror or glide plane", "disturbed_atoms_per_nm2": 28.5, "net_bonds_missing_per_nm2": 14.2, "shortest_distances_A": {"bicrystal": {"Mo–Mo": 2.55}, "bulk": {"Mo–Mo": 2.73}}}, "structure_at_4.75_guests_per_nm2": {"guest's_place_among_the_atoms_between_counted_from_0": 13, "repeat_in_the_plane_A": [[4.4559, 0.0, 0.0], [-2.2279, 4.7262, 0.0]], "lower_crystal": {"fills_the_heights_below_A": 3.951, "vectors_A": [[-4.4559, 0.0, 0.0], [-2.2279, -4.7262, 0.0], [2.2279, 2.1005, 0.7426]], "atoms_A": [["Mo", -1.114, 3.738, 6.55]]}, "atoms_between_A": [["Mo", 3.342, 2.158, 4.325], ["Mo", 1.114, 4.258, 5.057], ["Mo", 1.114, 1.632, 5.804], ["Mo", -1.114, 3.733, 6.541], ["Mo", 3.342, 1.104, 7.315], ["Mo", 1.114, 3.21, 8.023], ["Mo", 1.114, 0.592, 8.764], ["Mo", -1.114, 2.706, 9.507], ["Mo", 3.342, 0.04, 10.289], ["Mo", 1.114, 2.152, 10.992], ["Mo", -1.114, 4.237, 11.681], ["Mo", 3.342, 1.648, 12.421], ["Mo", 1.114, 0.936, 13.79], ["Ag", 1.114, 3.699, 13.794], ["Mo", 3.342, 1.656, 15.159], ["Mo", -1.114, 4.244, 15.902], ["Mo", 1.114, 2.16, 16.589], ["Mo", 3.342, 0.05, 17.293], ["Mo", -1.114, 2.715, 18.074], ["Mo", 1.114, 0.602, 18.818], ["Mo", 1.114, 3.219, 19.558], ["Mo", 3.342, 1.113, 20.267], ["Mo", -1.114, 3.743, 21.041], ["Mo", 1.114, 1.643, 21.778], ["Mo", 1.114, 4.269, 22.524], ["Mo", 3.342, 2.168, 23.257]], "upper_crystal": {"fills_the_heights_above_A": 23.631, "vectors_A": [[4.4559, 0.0, 0.0], [2.2279, 4.7262, 0.0], [-2.2279, -2.1005, 0.7426]], "atoms_A": [["Mo", 3.342, 1.123, 20.289]]}}, "run_times": ["r²SCAN relaxation between two leads, in our DFT code, 2 runs (44 atoms): 60 to 172 s each on 16 vCPUs (AMD EPYC).", "r²SCAN relaxation of a bicrystal and its third vector, in our DFT code (144 atoms): 310 s on 32 vCPUs (AMD EPYC).", "r²SCAN relaxation of a bicrystal and its third vector, in our DFT code (144 atoms): 19 s on one H200.", "r²SCAN relaxation between two leads, in our DFT code, 2 runs (88 to 176 atoms): 435 to 1,209 s each on 32 vCPUs (AMD EPYC, Intel Xeon).", "r²SCAN transmission in our DFT code (264 atoms): 533 s on one H100.", "PBEsol transmission in our DFT code (264 atoms): 579 s on one H100.", "LAK transmission in our DFT code (264 atoms): 565 s on one H100.", "r²SCAN transmission in our DFT code, 2 runs (66 atoms): 941 to 2,525 s each on 16 vCPUs (Intel Xeon, Intel Xeon Platinum 8488C).", "PBEsol transmission in our DFT code, 2 runs (66 atoms): 948 to 1,034 s each on 16 vCPUs (AMD EPYC, Intel Xeon 6975P-C).", "LAK transmission in our DFT code, 2 runs (66 atoms): 818 to 5,166 s each on 16 vCPUs (AMD EPYC, Intel Xeon).", "r²SCAN relaxation of a bicrystal and its third vector, in our DFT code, 4 runs (36 to 72 atoms): 40 to 221 s each on 16 vCPUs (AMD EPYC, Intel Xeon, Intel Xeon 6975P-C).", "r²SCAN transmission in our DFT code (132 atoms): 3,508 s on 32 vCPUs (Intel Xeon).", "PBEsol transmission in our DFT code (132 atoms): 2,941 s on 32 vCPUs (Intel Xeon).", "LAK transmission in our DFT code (132 atoms): 2,173 s on 32 vCPUs (AMD EPYC)."]}